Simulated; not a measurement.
{"formula": "Pb3(B3O7)(NO3)", "space_group": "Pnma", "property": "the band gap as a Kohn–Sham gap plus an explicit derivative discontinuity", "method": {"name": "the GLLB-SC potential, starting from the crystal as relaxed in r²SCAN", "program": "GPAW 26.7.0", "run_in": "GLLB-SC", "in_general": "Kuisma and colleagues' potential (2010) models exact exchange, and jumps when an electron is added. It runs self-consistently on the ground state's structure, in any antiferromagnetic order, without spin–orbit coupling. Against measured gaps (Tran and Blaha's list, 2017), at measured cells, ours err by 0.35 eV without bias for 29 common s–p semiconductors. They average 0.8 eV too high for 19 wide-gap insulators, and 0.9 too low for four copper(I) compounds. GPAW gives the levels and the discontinuity, and our own scripts find the band edges. Any check in JDFTx uses pseudopotentials from an atomic solver of our own, since it can't read GPAW's files."}, "values": {"band_gap_in_GLLB-SC_in_eV": 4.77, "excess_of_the_least_direct_gap_over_the_band_gap_in_GLLB-SC_in_eV": 0}, "structure": {"cell": {"a": 10.392, "b": 7.987, "c": 11.162}, "sites": [["Pb", "4c", 0.2248, 0.25, 0.0387], ["Pb", "8d", 0.0802, 0.5206, 0.768], ["B", "4c", 0.1581, 0.25, 0.3046], ["B", "8d", 0.1243, 0.0982, 0.4969], ["N", "4c", 0.3863, 0.25, 0.5866], ["O", "4c", 0.0512, 0.25, 0.218], ["O", "4c", 0.1055, 0.25, 0.5559], ["O", "4c", 0.2801, 0.25, 0.2377], ["O", "4c", 0.3712, 0.25, 0.6977], ["O", "8d", 0.1038, 0.6137, 0.0308], ["O", "8d", 0.1216, 0.5448, 0.5628], ["O", "8d", 0.1519, 0.0958, 0.3772]], "relaxed_in": "r²SCAN", "starting_structure": "a measured one from the Crystallography Open Database"}, "notes_on_the_results": {"notes": ["Band gap in GLLB-SC, by GPAW, on the structure that r²SCAN gave: 4.77 eV, direct, at Γ.", "The Kohn–Sham levels lie 3.53 eV apart, and the derivative discontinuity raises the empty ones by 1.24 eV.", "Band gap in r²SCAN itself, by our DFT code in the ground state: 3.52 eV, indirect, from Γ to the zone-boundary point k = (0.5, 0, 0.5). Here k is in the reciprocal axes of the conventional cell."]}, "run_times": {"this_calculation": ["GPAW, GLLB-SC ground state and band-edge search (68 atoms, 12 k-points): 3.3 h on 16 vCPUs (AMD EPYC)."]}}